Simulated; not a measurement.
{"property": "hyperfine couplings of a paramagnetic defect, as ESR and ENDOR would see them", "host": "silicon", "formula": "Si", "defect": "In on a site of Si next to a vacancy of Si", "symbol": "In_Si–v_Si", "charge": -2, "spin_S": "1/2", "method": "Every coupling is calculated by DFT, and not measured, in the plane-wave PAW program VASP 6.6.1 (a patched build), with the tensors as in Szász, Hornos, Marsman and Gali (Phys. Rev. B 88, 075202). Each is under its method's name: the screened hybrid HSE06; DD-PBE0, an unscreened hybrid with a share of 1/ε∞ = 0.089 of exact exchange (with ε∞ from HSE06 in our DFT code); the meta-GGA r²SCAN; or the GGA PBEsol. With less exact exchange a trapped carrier tends to spread further. The cell has 216 sites, on r²SCAN's lattice from our DFT code, with the Γ point alone, a cutoff of 280 eV and the PAW files In and Si_GW. The starting structure and the spin came from an earlier search over sites, shapes and spins, in r²SCAN and HSE06 in our DFT code. HSE06 relaxed it at that spin, aiming at forces under 0.05 eV/Å. Each method was then made self-consistent at that one structure and spin, from HSE06's orbitals. To show the one k-point's error, which is probably smaller in the hybrids, PBEsol was also run on a 2×2×2 Monkhorst–Pack mesh. It leaves out the frozen core's polarisation at In and Si. No quadrupole coupling is given for In, as the field gradient there depends too much on the PAW file or on spin–orbit coupling. The calculation is scalar-relativistic, with no spin–orbit coupling, and so has no g shift and no orbital term. It has no vibrations either. Nuclear spins, moments and abundances are from EasySpin's table, after Stone (IAEA INDC(NDS)-0658 and 0650).", "lab_check": "For nuclei other than transition-metal guests' own, the method passed its check against 73 measured couplings of 45 centres: HSE06's median error in a coupling's size was 7%, with 65 within 30%. DD-PBE0's was 7%, r²SCAN's 10% and PBEsol's 19%. HSE06's median error in 16 measured quadrupole couplings' sizes was 8%, and 58 of 71 centres had the point group of their source's model. Signs weren't checked, and many of the measured values were read from abstracts or from others' tables. Another 8 measured centres have no finished calculation.", "known_error": "In tests in HSE06 on a few centres, the largest coupling of the atom with the most spin changed by up to 7% in a cell twice as large (5 centres, in SiC, AlN, Si₃N₄ and HfO₂), by up to 3% with a higher cutoff and finer grids (9 centres), and by under 1% when relaxed further (10). In the first two of those tests, weaker couplings changed by up to 11% and 6%. All of those were at the Γ point. For five more centres in smaller cells of InGaZnO₄, In₂O₃ and ZnO, three of them at a mean-value point, the higher cutoff and finer grids changed none by over 4%. In narrower gaps the spin reaches further, and the errors are larger: for Se⁺ in Si, in PBEsol, 512 sites on a mesh changed the nearest Si's coupling by about 20%, and a weaker one by over a factor of two. Each PAW file was tested on a few small radicals or free ions, against all-electron X2C in PySCF in the same functional, with the coupling's operator by our own code. Each isotope below has VASP's error in a for the worst test with s-like spin, and for the worst with pure p or d spin, whose a comes from polarisation alone, where there was such a test. Those errors are percentages of the all-electron HSE06 value, and a positive one lies on the side away from zero. With p or d spin, much of r²SCAN's and PBEsol's difference from HSE06 in a is this error in the core's treatment, so b and the atoms' spins compare the functionals more fairly. The field gradients weren't tested in that way. Quadrupole couplings of B, Zn, Ga, Ge and In may be somewhat off. Searching 61 defects again, with three times the random moves, found a lower state at 7 of their 183 stable charges (4%).", "definitions": "Couplings are for H = S·A·I, with the state's whole spin S, and include the sign of the isotope's magnetic moment. The isotropic part a is the contact term. The axial part b is half of the dipolar principal value of largest size, so an axial tensor has a + 2b along its axis and a − b across it. At g = 2, 28.0 MHz splits a line by 1 mT. Vzz is the electric field gradient's principal value of largest size, and η is |Vxx − Vyy|/|Vzz|. In the methods other than HSE06, b and Vzz are from the principal values whose axes lie nearest to HSE06's. An atom's spin is the net spin, in electrons, of all the space that is nearer to it than to any other atom, so a vacancy's is shared among its neighbours. The parts by angular momentum are those within its PAW sphere, which misses much of a diffuse orbital and can take in some of a neighbour's. Places are in Å from the defect's middle. They and the axes are in the Cartesian frame of the primitive cell below. A small v is a vacancy.", "structure_in_HSE06": {"in_words": "One In lies between the sites, with 6 Si at 2.81 to 2.83 Å. A 4-fold site of Si is empty, 1.18 Å from the In. A 4-fold site of Si is empty, 1.18 Å from the In. The two empty sites are 2.36 Å apart.", "atoms_as_element_x_y_z_spin": ["In 0.00 0.00 0.00 -0.01", "Si -1.92 -0.72 1.92 -0.01", "Si 1.92 0.72 -1.92 -0.01", "Si 0.73 1.95 1.92 0.16", "Si 1.92 -1.94 0.73 0.16", "Si -0.73 -1.94 -1.91 0.16", "Si -1.92 1.95 -0.73 0.16"]}, "spin_on_all_atoms_by_element": {"HSE06": {"In": -0.01, "Si": 1.01}, "DD-PBE0": {"In": 0.0, "Si": 1.0}, "r²SCAN": {"In": -0.01, "Si": 1.01}, "PBEsol": {"In": 0.01, "Si": 0.99}, "PBEsol on the mesh": {"In": 0.01, "Si": 0.99}}, "isotopes": {"¹¹⁵In": {"I": "9/2", "γ/2π_MHz/T": 9.386, "Q_barn": 0.77, "natural_abundance_percent": 95.71, "tests_on_radicals": {"with s-like spin": {"all_electron_a_in_HSE06_MHz": 3007, "VASP's_error_percent": {"HSE06": -1, "r²SCAN": 1, "PBEsol": 4}}, "with pure p spin": {"all_electron_a_in_HSE06_MHz": -489, "VASP's_error_percent": {"HSE06": 8, "r²SCAN": 53, "PBEsol": 2}}, "VASP's_error_in_b_in_HSE06_percent": 2}}, "²⁹Si": {"I": "1/2", "γ/2π_MHz/T": -8.465, "natural_abundance_percent": 4.6832, "tests_on_radicals": {"with s-like spin": {"all_electron_a_in_HSE06_MHz": -416, "VASP's_error_percent": {"HSE06": 1, "r²SCAN": -5, "PBEsol": 2}}, "with pure p spin": {"all_electron_a_in_HSE06_MHz": -145, "VASP's_error_percent": {"HSE06": 3, "r²SCAN": -15, "PBEsol": 8}}, "VASP's_error_in_b_in_HSE06_percent": -1}}}, "about_the_shells": "No symmetry was imposed on the runs. The approximate point group has those of the crystal's operations that keep the nearby atoms within 0.07 Å (0.2 Å in a flexible network, if its bonds match), and the main spins and their couplings within 15%, in HSE06 or on a mesh if one was run. Spins and tensors are averaged over it, since the supercell and its k-point often have less symmetry than the defect. Where they split like nuclei by more than that, the group found is too low. A shell is the nuclei of one element that lie about as far from the defect's middle and whose principal values match within about 5% of the largest, by symmetry or by chance. Its values are their mean, and its place, neighbours and axis are those of one of them. Only the defect's own atoms, those with the most spin and the most strongly coupled are given, and none that lies nearly as close to the defect's image in the next cell. The values are for one frozen structure, whose spin can be gathered on fewer atoms than ESR finds. A real centre that hops or tunnels between like distortions shows their average, and one on another of the host's sites may differ.", "approximate_point_group": "C2h", "shells": [{"nucleus": "¹¹⁵In", "count": 1, "role": "the defect's own", "place_Å": "0.00 0.00 0.00", "from_the_nearest_atom_with_the_most_spin_Å": 2.83, "neighbours": "6 Si at 2.81 to 2.83 Å", "spin_on_each_atom": {"HSE06": -0.008, "DD-PBE0": 0.004, "r²SCAN": -0.007, "PBEsol": 0.014, "PBEsol on the mesh": 0.013}, "spin_in_its_sphere_in_HSE06": {"s": -0.014, "p": -0.029, "d": 0.046}, "isotropic_a_MHz": {"HSE06": -340, "DD-PBE0": -230, "r²SCAN": -269, "PBEsol": -157, "PBEsol on the mesh": -163}, "axial_b_MHz": {"PBEsol": -1.12, "PBEsol on the mesh": 1.47}, "principal_values_in_HSE06_MHz": [-350, -342, -328], "axis_of_b_in_HSE06": "0.71 0.05 -0.71"}, {"nucleus": "²⁹Si", "count": 4, "role": "the one with the most spin in HSE06", "place_Å": "1.92 -1.94 0.73", "neighbours": "3 Si at 2.34 to 2.39 Å and 1 In at 2.83 Å", "spin_on_each_atom": {"HSE06": 0.157, "DD-PBE0": 0.139, "r²SCAN": 0.149, "PBEsol": 0.111, "PBEsol on the mesh": 0.1}, "spin_in_its_sphere_in_HSE06": {"s": 0.019, "p": 0.056}, "isotropic_a_MHz": {"HSE06": -171, "DD-PBE0": -149, "r²SCAN": -168, "PBEsol": -125, "PBEsol on the mesh": -104}, "axial_b_MHz": {"HSE06": -17.7, "DD-PBE0": -15.6, "r²SCAN": -16.5, "PBEsol": -12.1, "PBEsol on the mesh": -10.8}, "principal_values_in_HSE06_MHz": [-206, -154, -153], "axis_of_b_in_HSE06": "0.61 -0.54 0.58"}, {"nucleus": "²⁹Si", "count": 2, "caution": "Some of these results are doubtful; see the notes after them.", "place_Å": "1.92 0.72 -1.92", "from_the_nearest_atom_with_the_most_spin_Å": 3.76, "neighbours": "3 Si at 2.34 to 2.38 Å and 1 In at 2.81 Å", "spin_on_each_atom": {"HSE06": -0.011, "DD-PBE0": -0.004, "r²SCAN": -0.007, "PBEsol": 0.034, "PBEsol on the mesh": 0.054}, "spin_in_its_sphere_in_HSE06": {"s": -0.004, "p": -0.003}, "isotropic_a_MHz": {"HSE06": 34.4, "DD-PBE0": 22.8, "r²SCAN": 28.8, "PBEsol": -22.5, "PBEsol on the mesh": -52.5}, "axial_b_MHz": {"HSE06": 1.05, "DD-PBE0": 0.49, "r²SCAN": 0.67, "PBEsol": -3.51, "PBEsol on the mesh": -5.71}, "principal_values_in_HSE06_MHz": [36.5, 33.5, 33.1], "axis_of_b_in_HSE06": "0.57 0.58 -0.57", "notes_on_the_results": {"caution": ["Between the one k-point and the mesh, PBEsol differs by over a third in this shell's largest hyperfine coupling, so every method is rough there."]}}, {"nucleus": "²⁹Si", "count": 4, "place_Å": "-2.04 4.78 -3.42", "from_the_nearest_atom_with_the_most_spin_Å": 3.91, "neighbours": "4 Si at 2.35 to 2.36 Å", "spin_on_each_atom": {"HSE06": 0.014, "DD-PBE0": 0.015, "r²SCAN": 0.015, "PBEsol": 0.015, "PBEsol on the mesh": 0.011}, "spin_in_its_sphere_in_HSE06": {"s": 0.001, "p": 0.006}, "isotropic_a_MHz": {"HSE06": -9.27, "DD-PBE0": -8.34, "r²SCAN": -10.5, "PBEsol": -5.96, "PBEsol on the mesh": -7.72}, "axial_b_MHz": {"HSE06": -1.93, "DD-PBE0": -1.98, "r²SCAN": -2.08, "PBEsol": -1.96, "PBEsol on the mesh": -1.48}, "principal_values_in_HSE06_MHz": [-13.1, -7.48, -7.2], "axis_of_b_in_HSE06": "0.63 -0.55 0.55"}, {"nucleus": "²⁹Si", "count": 4, "caution": "Some of these results are doubtful; see the notes after them.", "place_Å": "-3.41 -2.04 -4.77", "from_the_nearest_atom_with_the_most_spin_Å": 3.92, "neighbours": "4 Si at 2.35 to 2.36 Å", "spin_on_each_atom": {"HSE06": 0.014, "DD-PBE0": 0.014, "r²SCAN": 0.014, "PBEsol": 0.012, "PBEsol on the mesh": 0.011}, "spin_in_its_sphere_in_HSE06": {"s": 0.001, "p": 0.006, "d": 0.001}, "isotropic_a_MHz": {"HSE06": -8.45, "DD-PBE0": -6.72, "r²SCAN": -8.73, "PBEsol": -2.23, "PBEsol on the mesh": -7.29}, "axial_b_MHz": {"HSE06": -2.07, "DD-PBE0": -2.02, "r²SCAN": -2.05, "PBEsol": -1.77, "PBEsol on the mesh": -1.52}, "principal_values_in_HSE06_MHz": [-12.6, -6.49, -6.26], "axis_of_b_in_HSE06": "0.61 0.52 0.59", "notes_on_the_results": {"caution": ["Between the one k-point and the mesh, PBEsol differs by over a third in this shell's largest hyperfine coupling, so every method is rough there."]}}, {"nucleus": "²⁹Si", "count": 4, "place_Å": "4.72 -4.72 0.68", "from_the_nearest_atom_with_the_most_spin_Å": 3.94, "neighbours": "4 Si at 2.36 to 2.38 Å", "spin_on_each_atom": {"HSE06": 0.011, "DD-PBE0": 0.01, "r²SCAN": 0.011, "PBEsol": 0.008, "PBEsol on the mesh": 0.009}, "spin_in_its_sphere_in_HSE06": {"s": 0.001, "p": 0.004}, "isotropic_a_MHz": {"r²SCAN": -10.9, "PBEsol": -8.92, "PBEsol on the mesh": -6.27}, "axial_b_MHz": {"HSE06": -1.44, "DD-PBE0": -1.33, "r²SCAN": -1.42, "PBEsol": -1.08, "PBEsol on the mesh": -1.02}, "principal_values_in_HSE06_MHz": [-12.4, -8.15, -7.95], "axis_of_b_in_HSE06": "-0.59 0.60 -0.54"}, {"nucleus": "²⁹Si", "count": 4, "place_Å": "-2.06 -0.69 -3.40", "from_the_nearest_atom_with_the_most_spin_Å": 2.35, "neighbours": "4 Si at 2.35 to 2.37 Å", "spin_on_each_atom": {"HSE06": 0.017, "DD-PBE0": 0.018, "r²SCAN": 0.017, "PBEsol": 0.017, "PBEsol on the mesh": 0.013}, "spin_in_its_sphere_in_HSE06": {"p": 0.005, "d": 0.001}, "isotropic_a_MHz": {"PBEsol": 0.54, "PBEsol on the mesh": -1.82}, "axial_b_MHz": {"HSE06": -2.2, "DD-PBE0": -2.24, "r²SCAN": -2.2, "PBEsol": -2.12, "PBEsol on the mesh": -1.38}, "principal_values_in_HSE06_MHz": [-3.74, 3.07, 2.66], "axis_of_b_in_HSE06": "0.71 -0.40 0.58"}], "agreement_between_methods": {"about": "Each is against HSE06. The overlap is 1 − Σ|s − s′|/Σ(|s| + |s′|) over all atoms, and is 1 where their spins are the same. The counts and the mean are over the shells above that have a principal value of 5 MHz or more in HSE06, and the mean is of the changes' sizes, in the principal value whose axis lies nearest to that of HSE06's largest.", "DD-PBE0": {"overlap_of_the_atoms'_spins": 0.93, "shells_with_the_same_sign_of_a": "6 of 6", "same_strongest_shell": true, "mean_change_in_the_largest_principal_value_percent": 18}, "r²SCAN": {"overlap_of_the_atoms'_spins": 0.96, "shells_with_the_same_sign_of_a": "6 of 6", "same_strongest_shell": true, "mean_change_in_the_largest_principal_value_percent": 11}, "PBEsol": {"overlap_of_the_atoms'_spins": 0.78, "shells_with_the_same_sign_of_a": "5 of 6", "same_strongest_shell": true, "mean_change_in_the_largest_principal_value_percent": 59}}, "host_crystal": {"space_group": "Fd-3m", "primitive_cell_Å": ["0.0000 2.7221 -2.7221", "-2.7221 -2.7221 0.0000", "0.0000 2.7221 2.7221"], "supercell_matrix": [[-3, -6, -3], [-3, 0, 3], [-3, 0, -3]], "nearest_image_Å": 16.3}, "run_times": ["a rough start in PBEsol or PBEsol+U, an HSE06 relaxation, and the couplings in HSE06 and then in the three other methods, and in PBEsol on a mesh, in VASP (215 atoms): 3,512 s on 32 vCPUs (AMD EPYC)."]}